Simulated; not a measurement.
{"material": "amorphous Zr₀.₉Hf₀.₁O₂ on monolayer MoTe₂", "family": "amorphous insulators on monolayer channels", "design": {"channel": "MoTe2", "host": "Zr", "guest": "Hf", "share": 0.1, "nitrogen": 0}, "what": "one periodic stack of amorphous Zr₀.₉Hf₀.₁O₂ and monolayer MoTe₂, with two interfaces", "formula": "Hf5Mo12Zr41H8O96Te24", "method": "A stack is periodic, with one perfect trigonal prismatic sheet of 12 formula units between the two faces of a film of the insulator. The film was melted and quenched alone by the learned potential PET-MAD, with every mass set to 25 u, and four hydrogens on each face, which extra anions balance (two H₂O in an oxide). Restraints kept it within 21 Å, the anions apart, and each hydrogen on an anion near its face. That potential, with D3's dispersion, laid the sheet on the film and set the stack's height. Then r²SCAN+rVV10 relaxed its atoms for up to about eight steps at Γ, and r²SCAN at one other k-point lined up the sheet and the film's middle by the potentials at their atoms. The insulator's edges are medians over 6 cells of the glass alone, which PET-MAD quenched and r²SCAN relaxed. They are from PBE0 with 1/ε∞ of exact exchange, in one snapshot of PET-MAD's zero-point and 300 K vibrations. The sheet is cut from the 2H crystal, as r²SCAN+rVV10 relaxes that. Its edges are the free sheet's in HSE06, each moved as spin–orbit coupling moves r²SCAN's. The code is our DFT code, but for the crystal, the spin–orbit shifts and the glass's ε∞, which are VASP's.", "check_against_measurements": {"summary": "This method failed its check, against 20 barriers for holes by photoemission on MoS₂ and WS₂ of one or more layers. A change of insulator was 1.31 eV off (root mean square), where 0.5 was allowed and predicting no change gives 1.28. The values were 1.0 eV off, and the worst, one each of TiO₂ and ZnO, 2.5 eV. Three changes of channel on silica were 0.95 eV off, against 0.57. Six conduction edges by internal photoemission were from 0.4 eV too low to 1.4 eV too high. These figures are from before hydrogen was tethered to the anions in the melt. The channel's gap, which the barrier for electrons subtracts, is unchecked, as are the density, the permittivity and the bonds.", "properties": {}}, "caveats": ["The barriers rest on the dipoles of the film's faces, which the potential and the assumed amount of hydrogen set, and the standard errors leave that out. The potential feels no long-range field, and nothing keeps a film unpolarised. So a stack's barriers are for the film's middle, between faces whose own can differ by 2 eV. An insulator that is grown on a sheet may meet it quite differently, and its screening of the sheet's gap isn't included.", "A stack has a gap if r²SCAN gives it over 0.3 eV at its one k-point. The others are averaged in, and the mean is unsound if they are the majority.", "By our own rule, a cell is partly crystallised if its cations' strongest Bragg peak is over half a perfect crystal's. Glassy ones have 0.15 to 0.4 of it, and some lie between.", "The hybrid's gaps of these glasses can miss those of real films by about 2 eV either way. Silica's is 9.9 eV against a measured 8.9 (Afanas'ev and Stesmans, 2000).", "The quick quench leaves defects in some films, such as molecules of water, or silicon with under four anions."], "this_stack": {"electron_barrier_ev": 1.39, "hole_barrier_ev": 2.812, "r2scan_gap_at_one_k_point_ev": 1.499}, "mean_of_all_stacks": {"electron_barrier_ev": 1.371, "hole_barrier_ev": 2.832, "percent_with_a_gap": 100.0}, "partly_crystallised": false, "strongest_bragg_peak_of_the_cations": 0.269, "closest_pair_across_without_hydrogen": {"atoms": "Te–O", "angstrom": 3.07}, "hydrogens_on_no_anion": 0, "oxygens_with_two_or_more_hydrogens": 1, "quench_ps": 14.1, "structure_from_learned_potential": {"lattice_angstrom": [[12.271, 0.0, 0.0], [-6.135, 10.627, 0.0], [0.0, 0.0, 24.165]], "sites_fractional": [["Mo", 0.1685, 0.6933, 0.0548], ["Te", 0.8322, 0.3559, 0.9801], ["Te", 0.8354, 0.3578, 0.1292], ["Mo", 0.3349, 0.0248, 0.0555], ["Te", 0.0018, 0.6909, 0.9795], ["Te", 0.0013, 0.6909, 0.1292], ["Mo", 0.1685, 0.1915, 0.0541], ["Te", 0.8309, 0.8542, 0.9835], ["Te", 0.8345, 0.8577, 0.1308], ["Mo", 0.3348, 0.5256, 0.0545], ["Te", 0.9999, 0.1897, 0.9807], ["Te", 0.0042, 0.1951, 0.128], ["Mo", 0.5012, 0.8573, 0.056], ["Te", 0.1683, 0.5264, 0.9805], ["Te", 0.1666, 0.5256, 0.1277], ["Mo", 0.5019, 0.3576, 0.0545], ["Te", 0.1679, 0.0235, 0.981], ["Te", 0.1676, 0.0256, 0.1295], ["Mo", 0.6658, 0.6891, 0.057], ["Te", 0.3352, 0.3585, 0.98], ["Te", 0.3353, 0.3585, 0.1279], ["Mo", 0.8346, 0.0243, 0.0562], ["Te", 0.5027, 0.6919, 0.9811], ["Te", 0.4985, 0.6897, 0.1307], ["Mo", 0.6679, 0.191, 0.0552], ["Te", 0.3364, 0.8591, 0.9809], ["Te", 0.3345, 0.8581, 0.1299], ["Mo", 0.8346, 0.5239, 0.0547], ["Te", 0.5009, 0.19, 0.9804], ["Te", 0.5015, 0.1913, 0.1295], ["Mo", 0.0011, 0.8573, 0.0555], ["Te", 0.6673, 0.5251, 0.9808], ["Te", 0.6678, 0.5221, 0.1298], ["Mo", 0.0003, 0.3589, 0.0539], ["Te", 0.6681, 0.0231, 0.9817], ["Te", 0.668, 0.0251, 0.1304], ["O", 0.2926, 0.0926, 0.3516], ["O", 0.9806, 0.1384, 0.6621], ["O", 0.9739, 0.5348, 0.3132], ["Zr", 0.7399, 0.3779, 0.693], ["O", 0.9681, 0.3062, 0.2468], ["O", 0.7422, 0.707, 0.5937], ["O", 0.4114, 0.0518, 0.7806], ["Zr", 0.9303, 0.3549, 0.3166], ["O", 0.4977, 0.9357, 0.6837], ["O", 0.7806, 0.1771, 0.6746], ["Zr", 0.2841, 0.5525, 0.5845], ["O", 0.3892, 0.7099, 0.7365], ["O", 0.6839, 0.6758, 0.4047], ["Zr", 0.5711, 0.7942, 0.7042], ["O", 0.3028, 0.7851, 0.8357], ["O", 0.6089, 0.8435, 0.6192], ["Zr", 0.2356, 0.0223, 0.7505], ["Hf", 0.8158, 0.5285, 0.826], ["Zr", 0.5162, 0.4825, 0.6829], ["O", 0.0201, 0.7043, 0.8139], ["Zr", 0.4496, 0.8906, 0.6037], ["O", 0.1048, 0.5161, 0.6408], ["O", 0.134, 0.6059, 0.7554], ["O", 0.8583, 0.4073, 0.626], ["O", 0.8909, 0.2217, 0.5835], ["O", 0.0623, 0.9423, 0.5428], ["O", 0.7549, 0.9616, 0.7019], ["Zr", 0.5054, 0.8497, 0.3174], ["O", 0.91, 0.159, 0.3363], ["O", 0.7344, 0.2388, 0.3367], ["Zr", 0.2677, 0.5281, 0.7171], ["O", 0.6559, 0.3586, 0.5356], ["O", 0.8201, 0.9584, 0.558], ["O", 0.9408, 0.5652, 0.4341], ["O", 0.9719, 0.9909, 0.8785], ["Zr", 0.3916, 0.8725, 0.7649], ["Zr", 0.52, 0.5248, 0.4318], ["O", 0.4557, 0.7076, 0.5435], ["O", 0.3495, 0.9927, 0.5979], ["Zr", 0.6627, 0.5112, 0.571], ["O", 0.1586, 0.566, 0.5291], ["O", 0.1008, 0.3495, 0.7345], ["O", 0.8535, 0.0859, 0.4485], ["O", 0.9759, 0.9893, 0.4205], ["O", 0.6401, 0.0603, 0.5778], ["Zr", 0.2361, 0.9227, 0.5288], ["O", 0.6039, 0.6547, 0.7157], ["Zr", 0.2318, 0.2925, 0.7849], ["Zr", 0.9385, 0.7802, 0.5886], ["Zr", 0.1355, 0.6382, 0.8369], ["O", 0.6985, 0.2091, 0.4805], ["O", 0.5236, 0.3167, 0.319], ["O", 0.1455, 0.4775, 0.8485], ["O", 0.4471, 0.968, 0.3008], ["O", 0.4111, 0.6161, 0.4319], ["Zr", 0.9638, 0.0091, 0.5056], ["O", 0.9465, 0.8953, 0.6474], ["Zr", 0.7034, 0.0908, 0.7477], ["O", 0.6252, 0.8485, 0.4696], ["Zr", 0.7711, 0.8725, 0.4105], ["Zr", 0.2939, 0.2797, 0.515], ["O", 0.6938, 0.5046, 0.6519], ["Zr", 0.8096, 0.9944, 0.2898], ["Zr", 0.2731, 0.5306, 0.3716], ["O", 0.3176, 0.4801, 0.79], ["O", 0.8205, 0.6773, 0.86], ["O", 0.918, 0.423, 0.5265], ["Zr", 0.9364, 0.9742, 0.7154], ["Zr", 0.3783, 0.989, 0.3703], ["Zr", 0.0344, 0.2192, 0.4089], ["O", 0.1156, 0.1818, 0.4835], ["O", 0.6526, 0.2267, 0.7522], ["O", 0.827, 0.8111, 0.4854], ["O", 0.035, 0.8705, 0.7437], ["O", 0.6069, 0.2444, 0.6321], ["O", 0.2302, 0.8562, 0.7253], ["O", 0.9344, 0.4639, 0.8433], ["O", 0.0805, 0.2397, 0.8359], ["O", 0.3843, 0.4457, 0.3626], ["O", 0.6459, 0.3785, 0.8417], ["Zr", 0.0384, 0.4721, 0.4628], ["O", 0.123, 0.1177, 0.7375], ["Zr", 0.1128, 0.9632, 0.3845], ["O", 0.1396, 0.1787, 0.3551], ["O", 0.4099, 0.1787, 0.5228], ["Zr", 0.9782, 0.3434, 0.7984], ["O", 0.5308, 0.1332, 0.4083], ["Zr", 0.4385, 0.7779, 0.4691], ["O", 0.324, 0.4439, 0.5322], ["O", 0.2401, 0.1799, 0.5868], ["O", 0.425, 0.8576, 0.3968], ["O", 0.6351, 0.8931, 0.2591], ["O", 0.169, 0.6135, 0.4045], ["Zr", 0.0871, 0.2396, 0.274], ["Zr", 0.4265, 0.1868, 0.6123], ["O", 0.265, 0.2672, 0.2607], ["O", 0.367, 0.872, 0.5122], ["O", 0.6633, 0.4642, 0.4361], ["O", 0.6774, 0.964, 0.367], ["O", 0.11, 0.379, 0.3365], ["O", 0.3665, 0.6663, 0.3144], ["O", 0.8409, 0.5478, 0.7445], ["Hf", 0.8218, 0.6386, 0.4509], ["O", 0.0972, 0.755, 0.5514], ["O", 0.5546, 0.3679, 0.73], ["O", 0.2481, 0.4618, 0.2395], ["O", 0.1587, 0.9693, 0.8325], ["O", 0.2169, 0.9678, 0.4475], ["O", 0.3988, 0.5697, 0.6546], ["Zr", 0.7739, 0.0413, 0.6204], ["Zr", 0.9531, 0.8437, 0.8284], ["Zr", 0.0194, 0.5669, 0.5829], ["O", 0.3127, 0.724, 0.6177], ["O", 0.8394, 0.1663, 0.8015], ["O", 0.3384, 0.2168, 0.8029], ["O", 0.9715, 0.0682, 0.2467], ["O", 0.3186, 0.3591, 0.7058], ["Hf", 0.7391, 0.1464, 0.4125], ["Zr", 0.3424, 0.2723, 0.3313], ["O", 0.4775, 0.3865, 0.6051], ["Zr", 0.7464, 0.2576, 0.5654], ["Zr", 0.6535, 0.7731, 0.5455], ["O", 0.5778, 0.9177, 0.7769], ["O", 0.42, 0.3293, 0.4472], ["Zr", 0.5585, 0.2731, 0.465], ["Hf", 0.9777, 0.3208, 0.6585], ["O", 0.8478, 0.6138, 0.5335], ["O", 0.5908, 0.5867, 0.5117], ["Zr", 0.1804, 0.2183, 0.6567], ["O", 0.314, 0.1367, 0.6813], ["Hf", 0.5195, 0.2514, 0.7918], ["Zr", 0.0418, 0.7035, 0.7256], ["O", 0.8296, 0.8746, 0.3326], ["O", 0.9627, 0.7676, 0.3967], ["O", 0.8469, 0.8839, 0.7833], ["O", 0.1659, 0.3618, 0.6254], ["O", 0.1499, 0.3964, 0.4399], ["O", 0.9075, 0.3746, 0.7279], ["O", 0.9842, 0.6791, 0.6444], ["Zr", 0.0532, 0.6695, 0.3691], ["O", 0.9155, 0.3124, 0.4104], ["O", 0.1814, 0.8501, 0.3485], ["H", 0.2814, 0.5443, 0.2569], ["H", 0.3169, 0.4448, 0.2394], ["H", 0.5917, 0.3965, 0.3072], ["H", 0.6593, 0.2443, 0.3297], ["H", 0.2003, 0.0261, 0.8627], ["H", 0.8912, 0.9866, 0.8778], ["H", 0.2264, 0.486, 0.8352], ["H", 0.0353, 0.1526, 0.8497]]}, "structure_after_r2scan": {"lattice_angstrom": [[12.271, 0.0, 0.0], [-6.135, 10.627, 0.0], [0.0, 0.0, 24.165]], "sites_fractional": [["Mo", 0.16, 0.7426, 0.0476], ["Te", 0.8241, 0.4073, 0.9727], ["Te", 0.8272, 0.4065, 0.1202], ["Mo", 0.3278, 0.0745, 0.0483], ["Te", 0.9951, 0.7436, 0.973], ["Te", 0.993, 0.7408, 0.1223], ["Mo", 0.159, 0.2399, 0.0455], ["Te", 0.821, 0.9021, 0.9755], ["Te", 0.824, 0.9052, 0.1218], ["Mo", 0.327, 0.5753, 0.0454], ["Te", 0.9916, 0.2384, 0.9709], ["Te", 0.9952, 0.2416, 0.1205], ["Mo", 0.494, 0.9054, 0.0478], ["Te", 0.1595, 0.578, 0.9723], ["Te", 0.1591, 0.5731, 0.1202], ["Mo", 0.4956, 0.4045, 0.046], ["Te", 0.1615, 0.0732, 0.9735], ["Te", 0.1598, 0.0753, 0.122], ["Mo", 0.6541, 0.735, 0.0485], ["Te", 0.3281, 0.4067, 0.9714], ["Te", 0.3289, 0.4069, 0.1181], ["Mo", 0.8265, 0.0745, 0.0473], ["Te", 0.4941, 0.741, 0.9717], ["Te", 0.489, 0.7367, 0.1228], ["Mo", 0.6579, 0.2381, 0.0467], ["Te", 0.3284, 0.9089, 0.9736], ["Te", 0.3273, 0.907, 0.1226], ["Mo", 0.8267, 0.5757, 0.0468], ["Te", 0.4917, 0.2366, 0.9716], ["Te", 0.4946, 0.2402, 0.1223], ["Mo", 0.9935, 0.9074, 0.0478], ["Te", 0.6587, 0.5732, 0.9722], ["Te", 0.6588, 0.57, 0.1221], ["Mo", 0.9932, 0.4064, 0.0454], ["Te", 0.6593, 0.0717, 0.9724], ["Te", 0.6605, 0.0738, 0.1222], ["O", 0.2852, 0.079, 0.3565], ["O", 0.9791, 0.1299, 0.6654], ["O", 0.9641, 0.5218, 0.3156], ["Zr", 0.7411, 0.3682, 0.6968], ["O", 0.9593, 0.2929, 0.2521], ["O", 0.7545, 0.7034, 0.5989], ["O", 0.4178, 0.0468, 0.786], ["Zr", 0.923, 0.3429, 0.3208], ["O", 0.4968, 0.916, 0.685], ["O", 0.7768, 0.1678, 0.6751], ["Zr", 0.2877, 0.5201, 0.5785], ["O", 0.4038, 0.7094, 0.7417], ["O", 0.6657, 0.6593, 0.4117], ["Zr", 0.5857, 0.7968, 0.7109], ["O", 0.3165, 0.78, 0.8368], ["O", 0.6125, 0.8318, 0.6234], ["Zr", 0.2387, 0.0149, 0.756], ["Hf", 0.8321, 0.5149, 0.8309], ["Zr", 0.5017, 0.4636, 0.6864], ["O", 0.0305, 0.6932, 0.8186], ["Zr", 0.4433, 0.8582, 0.6067], ["O", 0.1141, 0.4831, 0.6394], ["O", 0.1402, 0.6022, 0.7525], ["O", 0.867, 0.3999, 0.632], ["O", 0.8906, 0.2099, 0.5857], ["O", 0.0562, 0.9188, 0.539], ["O", 0.765, 0.9601, 0.7049], ["Zr", 0.5016, 0.8399, 0.32], ["O", 0.9038, 0.1468, 0.3419], ["O", 0.729, 0.2225, 0.3416], ["Zr", 0.2677, 0.551, 0.708], ["O", 0.6616, 0.3508, 0.5392], ["O", 0.8251, 0.9489, 0.5627], ["O", 0.9305, 0.5486, 0.4371], ["O", 0.9744, 0.9941, 0.8679], ["Zr", 0.4035, 0.8759, 0.7672], ["Zr", 0.4985, 0.503, 0.4449], ["O", 0.4561, 0.6971, 0.5488], ["O", 0.3584, 0.9748, 0.6017], ["Zr", 0.6682, 0.5006, 0.5774], ["O", 0.1647, 0.5544, 0.5313], ["O", 0.1184, 0.3514, 0.7291], ["O", 0.8557, 0.0767, 0.4536], ["O", 0.9713, 0.9746, 0.4211], ["O", 0.6377, 0.0483, 0.5808], ["Zr", 0.2395, 0.9164, 0.5344], ["O", 0.598, 0.6451, 0.7088], ["Zr", 0.2472, 0.2944, 0.774], ["Zr", 0.9473, 0.77, 0.5931], ["Zr", 0.153, 0.6326, 0.8386], ["O", 0.7015, 0.1987, 0.485], ["O", 0.5195, 0.3022, 0.3274], ["O", 0.1891, 0.4851, 0.8359], ["O", 0.4427, 0.9581, 0.3061], ["O", 0.405, 0.6096, 0.4352], ["Zr", 0.9602, 0.9952, 0.5057], ["O", 0.9786, 0.9054, 0.6476], ["Zr", 0.7259, 0.0973, 0.7534], ["O", 0.6264, 0.8429, 0.4754], ["Zr", 0.7617, 0.8521, 0.412], ["Zr", 0.2952, 0.2584, 0.5206], ["O", 0.6945, 0.4946, 0.6574], ["Zr", 0.8074, 0.9863, 0.2926], ["Zr", 0.2698, 0.5214, 0.3741], ["O", 0.3549, 0.4783, 0.7649], ["O", 0.8244, 0.6607, 0.8594], ["O", 0.9232, 0.4178, 0.5321], ["Zr", 0.9404, 0.9622, 0.7175], ["Zr", 0.3747, 0.9783, 0.3759], ["Zr", 0.0328, 0.2089, 0.4121], ["O", 0.1215, 0.1648, 0.485], ["O", 0.6576, 0.2185, 0.7565], ["O", 0.8206, 0.8, 0.4874], ["O", 0.0366, 0.8594, 0.748], ["O", 0.6141, 0.2378, 0.636], ["O", 0.2358, 0.8494, 0.7314], ["O", 0.9611, 0.4548, 0.8452], ["O", 0.1039, 0.2406, 0.8317], ["O", 0.3751, 0.4306, 0.3714], ["O", 0.6596, 0.3713, 0.8437], ["Zr", 0.034, 0.4601, 0.4654], ["O", 0.1236, 0.104, 0.7369], ["Zr", 0.1102, 0.9456, 0.3905], ["O", 0.1363, 0.173, 0.3568], ["O", 0.4171, 0.1626, 0.5262], ["Zr", 0.0019, 0.336, 0.8006], ["O", 0.5321, 0.1177, 0.413], ["Zr", 0.4407, 0.771, 0.4726], ["O", 0.3553, 0.4417, 0.5178], ["O", 0.2411, 0.1346, 0.5856], ["O", 0.419, 0.844, 0.4006], ["O", 0.6329, 0.8925, 0.2621], ["O", 0.1588, 0.5976, 0.4064], ["Zr", 0.0861, 0.2333, 0.2771], ["Zr", 0.4308, 0.166, 0.6172], ["O", 0.2671, 0.267, 0.2658], ["O", 0.3617, 0.8512, 0.5187], ["O", 0.6535, 0.4505, 0.4412], ["O", 0.6717, 0.9495, 0.3716], ["O", 0.1056, 0.3707, 0.3401], ["O", 0.3633, 0.6548, 0.3174], ["O", 0.8513, 0.5328, 0.7492], ["Hf", 0.8114, 0.6231, 0.4559], ["O", 0.106, 0.7448, 0.5589], ["O", 0.5555, 0.3555, 0.7329], ["O", 0.2225, 0.4406, 0.2363], ["O", 0.1591, 0.9556, 0.8378], ["O", 0.2241, 0.951, 0.4509], ["O", 0.3799, 0.5295, 0.6506], ["Zr", 0.7709, 0.0308, 0.6222], ["Zr", 0.9527, 0.8307, 0.8305], ["Zr", 0.0302, 0.555, 0.588], ["O", 0.3102, 0.6909, 0.6319], ["O", 0.8603, 0.1583, 0.808], ["O", 0.3414, 0.2083, 0.8004], ["O", 0.9682, 0.0639, 0.2492], ["O", 0.3153, 0.3105, 0.694], ["Hf", 0.7377, 0.1317, 0.4167], ["Zr", 0.3379, 0.2613, 0.3366], ["O", 0.4786, 0.3705, 0.606], ["Zr", 0.7479, 0.2477, 0.5699], ["Zr", 0.6607, 0.764, 0.5499], ["O", 0.5922, 0.9273, 0.7803], ["O", 0.4131, 0.3045, 0.4511], ["Zr", 0.5621, 0.2609, 0.4689], ["Hf", 0.9752, 0.3018, 0.6627], ["O", 0.8515, 0.6069, 0.5365], ["O", 0.6032, 0.5815, 0.5186], ["Zr", 0.1723, 0.1847, 0.6499], ["O", 0.3166, 0.1043, 0.6833], ["Hf", 0.5247, 0.2445, 0.7959], ["Zr", 0.0464, 0.6974, 0.7299], ["O", 0.818, 0.8583, 0.3339], ["O", 0.953, 0.7525, 0.4008], ["O", 0.8398, 0.856, 0.7809], ["O", 0.1764, 0.3218, 0.6027], ["O", 0.1445, 0.383, 0.4449], ["O", 0.9092, 0.3478, 0.7336], ["O", 0.9907, 0.6652, 0.649], ["Zr", 0.0421, 0.654, 0.372], ["O", 0.9122, 0.301, 0.4146], ["O", 0.1745, 0.8348, 0.3531], ["H", 0.2422, 0.5228, 0.2503], ["H", 0.3014, 0.4402, 0.2354], ["H", 0.589, 0.3812, 0.3153], ["H", 0.6531, 0.2266, 0.3344], ["H", 0.1883, 0.0183, 0.8667], ["H", 0.8973, 0.9961, 0.8623], ["H", 0.2708, 0.5003, 0.8218], ["H", 0.0578, 0.1519, 0.8447]]}, "definitions": "The barrier for holes is the channel's valence edge less the insulator's, and that for electrons is the insulator's conduction edge less the channel's. By our own rule, the glass's valence edge passes over one filled level for every 20 anions, which in oxides usually puts it 0.2 to 0.7 eV under the highest, and with nitrogen can put it further. Its conduction edge passes over up to as many empty levels that are spread over fewer than ten atoms.", "run_times": ["r²SCAN and HSE06 on the channel in our DFT code, 2 runs (3 to 12 atoms): 17 to 235 s each on 16 vCPUs (AMD EPYC, Intel Xeon).", "melt, quench and vibrations of the glass with PET-MAD, 6 runs (99 atoms): 2,124 to 2,845 s each on 4 vCPUs (AMD EPYC).", "r²SCAN relaxation of the glass in our DFT code, 6 runs (99 atoms): 138 to 307 s each on 16 vCPUs (AMD EPYC).", "levels of the glass in our DFT code, once with HSE06 and twice with dielectric-dependent PBE0, 6 runs (99 atoms): 221 to 571 s each on 16 vCPUs (AMD EPYC, Intel Xeon).", "melt and quench of the film with PET-MAD, 16 runs (150 atoms): 2,402 to 4,695 s each on 4 vCPUs (AMD EPYC).", "relaxation of the sheet on the film with PET-MAD and D3, 16 runs (186 atoms): 472 to 1,298 s each on 4 vCPUs (AMD EPYC).", "r²SCAN+rVV10 relaxation of the stack in our DFT code, 16 runs (186 atoms): 109 to 322 s each on 16 vCPUs (AMD EPYC, Intel Xeon)."]}